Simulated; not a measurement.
{"formula": "Cu2CoSnS4", "space_group": "I-42m", "property": "the optical frequencies, with the atoms that move in each", "method": {"name": "lattice dynamics at Γ, starting from the crystal as relaxed in PBE+U (U = 3.32 eV on Co)", "program": "our DFT code", "run_in": "PBE+U", "as_run": ["Our DFT code calculated the vibrations at Γ by perturbation theory in PBE+U, for the relaxed crystal, in its magnetic order and averaged over that order's domains."], "in_general": "The harmonic frequencies at the zone centre of the primitive cell are calculated in the ground state's own method and magnetic order, for a metal or an insulator. They leave out the longitudinal shift, anharmonicity and the rest of the zone, so they can't show that a crystal is stable. Against 15 or more crystals' measurements, r²SCAN's and HSE06's highest frequency was typically 2 or 3% off, more if soft. Our DFT code gives the force constants, or VASP the forces on displaced atoms, from which our own scripts take them. The scripts impose the crystal's symmetry and the acoustic sum rule, and find the modes."}, "values": {"lowest_optical_vibration_at_Γ_in_cm⁻¹": 79, "highest_vibration_at_Γ_without_the_longitudinal_shift_in_cm⁻¹": 325}, "structure": {"cell": {"a": 5.449, "c": 10.856}, "sites": [["Cu", "4d", 0, 0.5, 0.25], ["Co", "2a", 0, 0, 0], ["Sn", "2b", 0, 0, 0.5], ["S", "8i", 0.2392, 0.2392, 0.1329]], "relaxed_in": "PBE+U (U = 3.32 eV on Co)", "starting_structure": "a measured one from the Crystallography Open Database"}, "notes_on_the_results": {"notes": ["Our DFT code calculated the vibrations at Γ by perturbation theory in PBE+U, for the relaxed crystal, in its magnetic order and averaged over that order's domains.", "Optical vibrations at Γ in cm⁻¹, each with the element that has the largest share of its kinetic energy: 79 (×2, 49% Cu), 82 (91% Cu), 104 (×2, 63% Cu), 107 (46% Sn), 151 (68% Cu), 161 (×2, 38% Co), 241 (×2, 73% S), 270 (100% S), 275 (100% S), 286 (×2, 78% S), 289 (91% S), 296 (100% S), 298 (60% S), 312 (×2, 83% S), 325 (86% S). In a polar crystal these are the transverse frequencies.", "Each element's frequency in cm⁻¹, if one of its atoms moved in every primitive cell, all in step, with the other atoms held, as a root mean square over sites and directions: Cu 127, Co 184, Sn 156 and S 265. The root mean square of all the frequencies at Γ, with the three acoustic ones as zero, is 216 cm⁻¹."]}, "run_times": {"this_calculation": ["Our DFT code, PBE+U DFPT Γ-point phonons with their ground state (16 atoms, 120 k-points, spin-polarised): 1.8 h on 16 vCPUs (AMD EPYC)."]}}